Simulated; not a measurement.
{"formula": "Cs5CuPoO2", "space_group": "P4/mmm", "property": "electric field gradients and quadrupole couplings", "method": {"name": "r²SCAN+rVV10", "program": "dft", "known_error": "In our tests on 74 crystals, 83 quadrupole couplings of various elements lay typically 10% from the measured ones, and within 25% four times in five, though small ones can be far off."}, "notes": ["The gradients are for atoms at rest. Vzz is the tensor's principal value of largest size. A coupling is the size of eQVzz/h, for the isotope's tabulated quadrupole moment Q (Stone, IAEA, INDC(NDS)-0833, 2021). A site's number counts its element's sites in the structure's order.", "Spin–orbit coupling is left out, which can move the gradients at and beside Po. In our tests it moved some heavy elements' by next to nothing, and Bi's in Bi₂Se₃ by over half.", "We haven't compared a gradient at Po with measurement, so the known error doesn't cover it.", "The remaining notes are on the crystal's structure and ground state.", "Nearly all the compounds of Po from which the hull is built are copies of like elements' compounds, so a missing competing phase is likelier than usual.", "r²SCAN+rVV10 puts Cu's and Ag's filled d levels too high, so such a compound's gap is typically 0.6 to 1.1 eV too narrow, and can close."], "structure": {"cell": {"a": 5.944, "c": 9.496}, "sites": [["Cs", "1a", 0, 0, 0], ["Cs", "4i", 0, 0.5, 0.278], ["Cu", "1b", 0, 0, 0.5], ["Po", "1c", 0.5, 0.5, 0], ["O", "2g", 0, 0, 0.3122]], "relaxed_in": "r²SCAN+rVV10", "starting_structure": "a guess, made by putting other elements into another crystal's structure, with its cell estimated from like compounds, by learned potentials and a fit to DFT's volumes"}, "values": {"sites": {"Cs1": {"Vzz_1e21_V_per_m2": -15.9, "asymmetry": 0.0, "isotope": "133Cs", "quadrupole_coupling_size_MHz": 1.32, "highest_NQR_line_MHz": 0.282}, "Cs2": {"Vzz_1e21_V_per_m2": -21.5, "asymmetry": 0.04, "isotope": "133Cs", "quadrupole_coupling_size_MHz": 1.79, "highest_NQR_line_MHz": 0.383}, "Cu": {"Vzz_1e21_V_per_m2": -10.9, "asymmetry": 0.0, "Vzz_axis": "along c (towards a neighbouring O)", "isotope": "63Cu", "quadrupole_coupling_size_MHz": 58.0, "highest_NQR_line_MHz": 29.0}, "Po": {"Vzz_1e21_V_per_m2": 1.37, "asymmetry": 0.0}, "O": {"Vzz_1e21_V_per_m2": 5.7, "asymmetry": 0.0, "isotope": "17O", "quadrupole_coupling_size_MHz": 3.53, "highest_NQR_line_MHz": 1.06}}}, "ground_state": {"method": "r²SCAN+rVV10", "program": "dft", "energy_above_hull_meV_per_atom": 0, "magnetic_order": "none"}, "notes_on_the_results": {"notes": ["By Löwdin's projections, Cu's d orbitals hold 9.53 electrons, and dxy + dx²−y² − (dxz + dyz)/2 − dz² is +0.37, with z along the axis of Vzz. These counts move charge from anions to cations, so they compare only between sites with like neighbours, and to about 0.03 electron. A positive imbalance makes Vzz more positive, but uneven p orbitals, which aren't counted, often outweigh it."]}, "run_times": {"this_property": ["r²SCAN+rVV10 single point with electric field gradients (9 atoms, 128 k-points): 45 s on 4 vCPUs (Intel Xeon).", "r²SCAN+rVV10 single point (9 atoms, 128 k-points): 43 s on 4 vCPUs (Intel Xeon).", "Together these used 5.9 vCPU-minutes."]}}